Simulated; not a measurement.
{"formula": "C25H28O4", "space_group": "P1", "property": "spin–orbit splittings at the band edges", "method": {"name": "r²SCAN with spin–orbit coupling", "program": "dft", "known_error": "In our tests on 11 semiconductors with no atom heavier than tellurium, r²SCAN's split-off energies were typically 5% under the measured ones (in Carrier and Wei, arXiv:cond-mat/0403409), while its gaps are usually too narrow, and its spin splittings have had only one test against measurement (Sakano et al., arXiv:1205.3005)."}, "notes": ["The bands, and so the gap, were made self-consistent with spin–orbit coupling, with no atom moved.", "Coordinates of k are in the reciprocal axes of the conventional cell.", "The remaining notes are on the crystal's structure and ground state.", "In a crystal of molecules, the gap in r²SCAN+rVV10 was typically 35 to 45% narrower than by G₀W₀ in our tests."], "values": {"r²SCAN_gap_without_the_coupling_eV": 3.4, "r²SCAN_gap_with_the_coupling_eV": 3.4, "valence_top_at": "Γ", "conduction_bottom_at": "zone-boundary point k = (0.5, 0.5, 0)", "valence_spin_splitting_meV": 0, "valence_spin_splitting_coefficient_α_eV_Å": "under 0.05", "conduction_spin_splitting_meV": 0, "conduction_spin_splitting_coefficient_α_eV_Å": "under 0.05"}, "structure": {"cell": {"a": 5.554, "b": 10.006, "c": 10.077, "alpha": 61.82, "beta": 81.55, "gamma": 77.89}, "sites": [["C", "1a", 0, 0, 0], ["C", "1a", -0.0038, 0.6138, 0.6686], ["C", "1a", 0.0425, 0.8669, 0.1347], ["C", "1a", 0.0798, 0.5807, 0.8213], ["C", "1a", 0.1938, 0.0501, 0.8939], ["C", "1a", 0.1996, 0.5775, 0.5711], ["C", "1a", 0.2211, 0.7056, 0.801], ["C", "1a", 0.2428, 0.4223, 0.8868], ["C", "1a", 0.2792, 0.7826, 0.1657], ["C", "1a", 0.2514, 0.2644, 0.3369], ["C", "1a", 0.3237, 0.6372, 0.3114], ["C", "1a", 0.2904, -0.0028, 0.3698], ["C", "1a", 0.3503, 0.3696, 0.3733], ["C", "1a", 0.4077, 0.4743, 0.6216], ["C", "1a", 0.4302, 0.967, 0.9241], ["C", "1a", 0.4509, 0.399, 0.7813], ["C", "1a", 0.4723, 0.8339, 0.0593], ["C", "1a", 0.4272, 0.1126, 0.3729], ["C", "1a", 0.5184, 0.3241, 0.4775], ["C", "1a", 0.5148, 0.0513, 0.5319], ["C", "1a", 0.5846, 0.5901, 0.3629], ["C", "1a", 0.5917, 0.4423, 0.5099], ["C", "1a", 0.6336, 0.1639, 0.5495], ["C", "1a", 0.6471, 0.1382, 0.2576], ["C", "1a", 0.8545, 0.5791, 0.9286], ["H", "1a", 0.0777, 0.2401, 0.4049], ["H", "1a", 0.1286, 0.3333, 0.918], ["H", "1a", 0.1026, 0.8179, 0.7561], ["H", "1a", 0.157, 0.1534, 0.7883], ["H", "1a", 0.1306, -0.0225, 0.4503], ["H", "1a", 0.206, 0.3237, 0.2185], ["H", "1a", 0.2816, 0.6825, 0.9093], ["H", "1a", 0.324, 0.4001, 0.9891], ["H", "1a", 0.2276, 0.037, 0.2574], ["H", "1a", 0.3842, 0.7125, 0.724], ["H", "1a", 0.3551, 0.0261, 0.6131], ["H", "1a", 0.4124, 0.8872, 0.3998], ["H", "1a", 0.5842, 0.0049, 0.8438], ["H", "1a", 0.6581, 0.7715, 0.0798], ["H", "1a", 0.6329, 0.6823, 0.3778], ["H", "1a", 0.5881, 0.1763, 0.1447], ["H", "1a", 0.6459, 0.9445, 0.5632], ["H", "1a", 0.7122, 0.5727, 0.2772], ["H", "1a", 0.7744, 0.3996, 0.5555], ["H", "1a", 0.7472, 0.224, 0.2521], ["H", "1a", 0.75, 0.4897, 0.948], ["H", "1a", 0.7329, 0.6899, 0.8829], ["H", "1a", 0.7771, 0.0313, 0.2876], ["H", "1a", 0.8172, 0.0668, 0.9772], ["H", "1a", 0.8552, 0.5435, 0.6873], ["H", "1a", 0.9128, 0.5576, 0.0371], ["H", "1a", 0.8918, 0.8299, 0.2177], ["H", "1a", 0.912, 0.7343, 0.6071], ["O", "1a", 0.1499, 0.6582, 0.4238], ["O", "1a", 0.2494, 0.5179, 0.2907], ["O", "1a", 0.649, 0.3183, 0.8298], ["O", "1a", 0.8192, 0.1217, 0.6217]], "relaxed_in": "r²SCAN+rVV10", "starting_structure": "a measured one from the Crystallography Open Database"}, "ground_state": {"method": "r²SCAN+rVV10", "program": "dft", "energy_above_hull_meV_per_atom": 150, "magnetic_order": "none"}, "notes_on_the_results": {"notes": ["Without the coupling, the valence edge at Γ has three levels within 277 meV. With it, the second pair of levels there lies 168 meV lower than the first, and the third 278 meV lower. The closest fit to one threefold level has a split-off energy of 6.0 meV. That doesn't count as a value, since unrelated levels can fit so small an energy by chance.", "Without the coupling, the conduction edge isn't a threefold level that lies clear of the other bands, so it gets no split-off energy.", "Spins at the valence edge: the band's two branches lie within 1 meV of each other. Near Γ they have no splitting that is linear in k, or one with a coefficient under 0.05 eV Å.", "Spins at the conduction edge: the band's two branches lie within 1 meV of each other. Near the zone-boundary point k = (0.5, 0.5, 0) they have no splitting that is linear in k, or one with a coefficient under 0.05 eV Å.", "The remaining notes are on the crystal's structure and ground state.", "Its volume ends 6% smaller than in the measured structure from which it began. The calculation leaves out thermal and zero-point expansion."]}, "run_times": {"this_property": ["r²SCAN single point, 2 runs (57 atoms): 19 s (24 k-points) and 52 s (96 k-points) on 16 vCPUs (Intel Xeon).", "r²SCAN single point with band energies, 2 runs (57 atoms, 24 k-points): 37 s (bands at 45 k-points) and 55 s (bands at 81 k-points) on 16 vCPUs (Intel Xeon).", "r²SCAN+SOC single point with band energies (57 atoms, 24 k-points, with a search for the band edges over many further k-points): 1.7 min on 16 vCPUs (AMD EPYC).", "Together these used 71 vCPU-minutes."]}}